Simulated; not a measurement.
{"formula": "CaMnCoC2", "space_group": "I-4m2", "property": "electric field gradients and quadrupole couplings", "method": {"name": "r²SCAN", "program": "dft", "known_error": "In our tests on 74 crystals, none a known magnet or with a U, 83 quadrupole couplings lay typically 10% from the measured ones, but small ones can be far off, and in four salts with nearly degenerate d orbitals Fe's Mössbauer splittings were mostly 1.6 to 3 times too large."}, "notes": ["The gradients are for atoms at rest. Vzz is the tensor's principal value of largest size. A coupling is the size of eQVzz/h, for the isotope's tabulated quadrupole moment Q (Stone, IAEA, INDC(NDS)-0833, 2021).", "The gradients are those of the magnetic state, whose order, uneven filling of the orbitals or slight distortion can give a site a gradient or an asymmetry that the structure's symmetry forbids. Where it makes a site's atoms differ, the largest is given. An NQR line leaves out the hyperfine field of that order, which would split it.", "The remaining notes are on the crystal's structure and ground state.", "r²SCAN puts the magnetic metals Cr, Fe and Co too low in energy beside many of their compounds, so one that has been made can seem unstable, most of all where that element is among its competing phases.", "r²SCAN can give a metal moments that are too large, or that the real one lacks, and can choose the wrong order."], "caution": "Some of these results are doubtful; see the notes after them.", "structure": {"cell": {"a": 3.447, "c": 10.068}, "sites": [["Ca", "2a", 0, 0, 0], ["Mn", "2c", 0, 0.5, 0.25], ["Co", "2d", 0, 0.5, 0.75], ["C", "4e", 0, 0, 0.3374]], "relaxed_in": "r²SCAN", "starting_structure": "a calculated one from the Alexandria database"}, "values": {"sites": {"Ca": {"Vzz_1e21_V_per_m2": -2.38, "asymmetry": 0.0, "isotope": "43Ca", "quadrupole_coupling_size_MHz": 2.35, "highest_NQR_line_MHz": 0.503}, "Mn": {"Vzz_1e21_V_per_m2": 6.57, "asymmetry": 0.0, "isotope": "55Mn", "quadrupole_coupling_size_MHz": 52.4, "highest_NQR_line_MHz": 15.7}, "Co": {"Vzz_1e21_V_per_m2": 1.54, "asymmetry": 0.0, "Vzz_axis": "along c", "isotope": "59Co", "quadrupole_coupling_size_MHz": 15.7, "highest_NQR_line_MHz": 3.36}, "C": {"Vzz_1e21_V_per_m2": 1.3, "asymmetry": 0.98}}}, "ground_state": {"method": "r²SCAN", "program": "dft", "energy_above_hull_meV_per_atom": 160, "magnetic_order": "antiferromagnetic", "kind_of_order_is_decided_in_this_method": false}, "notes_on_the_results": {"notes": ["By Löwdin's projections, Co's d orbitals hold 7.79 electrons, and dxy + dx²−y² − (dxz + dyz)/2 − dz² is −0.27, with z along the axis of Vzz. These counts move charge from anions to cations, so they compare only between sites with like neighbours, and to about 0.03 electron. A positive imbalance makes Vzz more positive, but uneven p orbitals, which aren't counted, often outweigh it.", "At Ca, Mn and C, a coarser mesh of k-points may change the gradient by up to a quarter, or by 0.04 × 10²¹ V/m² where it is small.", "Where the asymmetry is near 1, Vzz's sign and axis say little.", "The remaining notes are on the crystal's structure and ground state.", "The magnetic order is undecided, since the lowest states are too close to rank with confidence."]}, "run_times": {"this_property": ["r²SCAN single point with electric field gradients, 2 runs (10 atoms, spin-polarised): 74 s (1,568 k-points) and 2.4 min (3,380 k-points) on 16 vCPUs (AMD EPYC).", "r²SCAN single point (10 atoms, 726 k-points, spin-polarised): 3.0 min on 4 vCPUs (AMD EPYC).", "Together these used 70 vCPU-minutes."]}}